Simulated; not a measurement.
{"formula": "Ni2Zr3B2N3", "space_group": "I4/mmm", "property": "magnetic ground state among collinear orders", "method": {"name": "r²SCAN", "program": "dft", "known_error": "On metals of V to Ni other than oxides and halides in our tests, it told rightly whether a magnet has a net moment or is an antiferromagnet in 82 of 96, made strong magnets' net moments 14% too large on average, and gave moments to 13 of 22 that have no magnetic order. Its competing phases and elements may have used any of our builds. Put on one zero, their energies agreed within 0.13 meV per atom in nine of ten, but about one magnetic run in fifty ended in another state."}, "notes": ["The moments are spins alone, and a site's is that within a sphere whose radius is about 0.4 of its atom's shortest bond.", "Plain r²SCAN's moments in the antiferromagnetic metals that we tested were about right where the measured ones are large, but 1 to 2 μB too high where those are about 2 μB or less. Plain r²SCAN also gives moments, small or large, to many metals that have no magnetic order."], "caution": "Some of these results are doubtful; see the notes after them.", "structure": {"cell": {"a": 3.315, "c": 19.348}, "sites": [["Ni", "4d", 0, 0.5, 0.25], ["Zr", "2a", 0, 0, 0], ["Zr", "4e", 0, 0, 0.3721], ["B", "4e", 0, 0, 0.1875], ["N", "2b", 0, 0, 0.5], ["N", "4e", 0, 0, 0.1104]], "relaxed_in": "r²SCAN", "starting_structure": "a calculated one from the Alexandria database"}, "values": {"magnetic_order": "antiferromagnetic", "kind_of_order_is_decided_in_this_method": true, "net_moment_μB_per_formula_unit": 0.0, "site_moments_μB": {"Ni": [0.26, -0.26]}, "list_of_orders": [{"order": "the ground state's order (spins opposed in all of the Ni–Ni pairs at 9.68 Å)", "energy_meV_per_magnetic_atom": -4.7}, {"order": "parallel spins", "energy_meV_per_magnetic_atom": 0}, {"order": "no moments", "energy_meV_per_magnetic_atom": 6.2}]}, "ground_state": {"method": "r²SCAN", "program": "dft", "energy_above_hull_meV_per_atom": 51}, "notes_on_the_results": {"notes": ["By their coarse meshes of k-points, the list's energies can be several meV off.", "Spins are parallel out to 9.38 Å, and opposed in 1/5 of the Ni–Ni pairs at 9.67 Å and in 2/3 at 9.95 Å. The spins form alternating (001) layers, 9.7 Å apart. DFT often gives a metal weak moments that the real one lacks, so this one's may not be real.", "This is the lowest state found from nine collinear starts. The list's distances and energies, per Ni, are from rougher runs with fewer k-points, on the structure relaxed from parallel spins. With the two compared states relaxed and with the full k-points, this state lies 6.4 meV per Ni below parallel spins."]}}